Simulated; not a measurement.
{"step": "Al(CH3)I* → Al(CH3)* + I*", "face": "γ-TiAl(110)", "about": "Part of a network of reactions for the thermal atomic layer deposition of TiAl on itself. The slab was cut from the crystal at rev-vdW-DF2's lattice (a = 2.808, c = 4.064 Å), and is 8.4 Å thick, with its lowest 57% of atoms held and Al outermost. Its indices are those of the usual four-atom cell, whose a is √2 times that one. In rev-vdW-DF2 it had the lowest surface energy, by only 1 to 3%, of 8 endings of 5 low-index faces that aren't polar, each in its smallest cell, at chemical potentials midway between those of the film's equilibria with its two neighbouring solids. In rev-vdW-DF2's tests of this slab with Cl, CO and an adatom, a finer k-mesh than the energies' moved an energy of adsorption by up to 0.02 eV (1.3%), a wider cell (where the site was the same) by 0.02 eV (1.4%), and more held layers by 0.09 eV (6.0%), where the percentages are of those energies' mean size. The film is taken to be this form of the crystal, though it may grow in another, or be amorphous. The clean slab has no moment in rev-vdW-DF2, but r²SCAN+rVV10 has a magnetic state that is 5 meV an atom lower, which isn't used.", "method": "Plane-wave PAW DFT in our DFT code. rev-vdW-DF2 made the structures and vibrations, from starts that learned potentials proposed, and r²SCAN+rVV10, optB88-vdW and RPBE are single points on those structures. optB88-vdW is close kin to rev-vdW-DF2, so their agreement shows little, and RPBE has no dispersion, so it binds large fragments too weakly. A star marks what is adsorbed. Each fragment is alone in its cell on a clean face, where a film that grows is crowded and rough. Energies are electronic, with no zero-point energy unless they say so. The slab is Al48Ti36, with its lowest 48 atoms held, in a cell of 1.37 nm² by 25 Å, with a dipole correction. Its k-mesh is 2×2 shifted for structures and 3×3 for energies, which are extrapolated from a Gaussian smearing of 0.2 eV. Each energy had a search for lower electronic states. rev-vdW-DF2's also tested for a magnet, and the other methods have spin only where it found one. Wavenumbers are with the slab held still, so by the reduced mass the stretch of a bond to one of its atoms is too low, by up to about half where that atom is much the lighter. Reactants and products are each at their lowest found, and apart, from runs that aren't among those timed here. Atoms count as bonded within 1.22 times the sum of their covalent radii plus 0.1 Å, and hollows of different stacking aren't told apart.", "search": "The learned potential PET-MAD began 18 scans and 40 guesses with the bonds half made, and refined the lowest, which it also tried at 24 other places. Another learned potential climbed from 32 copies of the lowest tops. DFT tried 3 of the lowest paths, and a lower one may exist. Moves between sites and conformers are taken to be faster than the step. One calculator jumped between all these structures, which is the likely cause of any warning on its trajectory's energy.", "known_errors": ["Against 15 barriers of small molecules on Ru, Rh, Ir and NiAl, derived from measurements (three are those of functionals that match molecular beams, one of them RPBE), the mean absolute error was 0.41 eV (46% of the mean size) in rev-vdW-DF2, 0.50 (55%) in r²SCAN+rVV10, 0.35 (39%) in optB88-vdW and 0.16 (18%) in RPBE. On average rev-vdW-DF2 put the 7 from the gas 0.56 eV (77%) too low, the 5 splittings on the surface 0.29 eV (31%) too low and the 3 recombinations 0.28 eV (22%) too high. In rev-vdW-DF2, 29 differences between them of over 0.2 eV (0.87 on average) were 58% off, and 86% had the right sign. So rev-vdW-DF2 missed our pass mark (0.2 eV and 25%, with differences under 50% off and 85% right in sign). RPBE met it. Trends between faces are barely tested. No measured case had a halogen, a precursor or a large ligand, or was on Mo or a silicide.", "In all 26 whole reactions that were checked against tabulated enthalpies (of metal halides, carbonyls and RuO₄), all four methods put the way from the gaseous precursor to the film too far uphill, by a mean 1.6 to 1.9 eV a molecule (47% to 57% of the mean size). Their spread doesn't show this error, and how it's shared among the steps is unknown.", "A random 162 steps were searched again on PET-MAD alone, about three times as hard and from another seed. In rev-vdW-DF2 its top was over 0.1 eV lower (about 14% of a typical barrier) in 24, and that much higher in 11. Only 10 of the lower ones were converged saddles that lead to the products, and those were at most 0.5 eV lower.", "As a test of the program alone, VASP made r²SCAN+rVV10 single points on the same structures for 1099 steps of smaller fragments without spin. Its barriers differed from our DFT code's by a mean 0.004 eV (0.6% of their mean size), and by at most 0.03."], "outcome": "The top is a saddle that was converged on DFT's forces, with a negative curvature along its mode. DFT relaxations from its two sides gave the structures before and after it. Those could stop at 0.05 eV/Å, so either may be a shelf and no true minimum.", "top_above_the_reactants_eV": {"rev-vdW-DF2": 0.01, "r²SCAN+rVV10": 0.02, "optB88-vdW": 0.01, "RPBE": 0.03, "range": "0.02 eV, of values near zero (0.01 eV without RPBE)"}, "reaction_energy_eV": {"rev-vdW-DF2": -0.01, "r²SCAN+rVV10": 0.0, "optB88-vdW": 0.0, "RPBE": -0.03, "range": "0.03 eV, of values near zero (0.01 eV without RPBE)", "signs": "too near zero to tell"}, "rates": {"about": "By transition-state theory, at kT/h over the highest in free energy of the top and the two sides, with no tunnelling, diffusion or count of equivalent paths. Where two fragments meet, a constant is per site, and is to be multiplied by both coverages. The adsorbate's atoms vibrate harmonically on a rigid slab, with imaginary modes and those under 50 cm⁻¹ raised to that, which understates the entropy of what is loosely bound.", "°C": [200, 300, 400], "forward": {"rev-vdW-DF2_zero_point_change_to_the_top_eV": 0.0, "rev-vdW-DF2_prefactor_over_the_top_at_300_°C_per_s": "1.9e+12", "log10_rate_constant_per_s": {"rev-vdW-DF2": [12.2, 12.2, 12.2], "r²SCAN+rVV10": [12.0, 12.1, 12.1], "optB88-vdW": [12.2, 12.2, 12.2], "RPBE": [12.0, 12.1, 12.1], "range": [0.2, 0.1, 0.1], "range_without_RPBE": [0.2, 0.1, 0.1]}}, "backward": {"rev-vdW-DF2_zero_point_change_to_the_top_eV": 0.0, "rev-vdW-DF2_prefactor_over_the_top_at_300_°C_per_s": "5.0e+11", "log10_rate_constant_per_s": {"rev-vdW-DF2": [11.4, 11.5, 11.5], "r²SCAN+rVV10": [11.4, 11.4, 11.5], "optB88-vdW": [11.5, 11.6, 11.6], "RPBE": [11.0, 11.2, 11.2], "range": [0.5, 0.4, 0.4], "range_without_RPBE": [0.1, 0.2, 0.1]}}}, "in_rev-vdW-DF2": {"apart": {"Al(CH3)I*": "Al to 4 Al and 1 Ti; I to 1 Al", "Al(CH3)*": "Al to 4 Al and 1 Ti", "I*": "I to 2 Al"}, "along_the_path": {"before": {"eV_against_the_top_on_the_structures_mesh": -0.01, "parting_Al1–I6_Å": 2.92, "bonded": "Al to 4 Al and 1 Ti; I to 1 Al"}, "top": {"eV_against_the_top_on_the_structures_mesh": 0.0, "parting_Al1–I6_Å": 3.19, "bonded": "Al to 4 Al and 1 Ti; I to 1 Al"}, "after": {"eV_against_the_top_on_the_structures_mesh": -0.08, "parting_Al1–I6_Å": 3.91, "bonded": "Al to 4 Al and 1 Ti; I to 2 Al"}}, "at_the_top": {"bonds_to_the_slab_Å": {"Al1–Ti(s)": [2.61], "Al1–Al(s)": [2.85, 2.86, 2.88, 2.89], "I6–Al(s)": [2.71]}, "own_bonds_Å": {"Al1–C2": 1.97, "C2–H3": 1.1, "C2–H4": 1.1, "C2–H5": 1.1, "Al1–I6": 3.19}, "bader_charge_e": -0.66, "bader_charges_e": {"Al1": 0.74, "C2": -0.72, "H3": 0.01, "H4": 0.01, "H5": -0.01, "I6": -0.69}, "work_function_eV": {"clean": 4.29, "with_it": 4.54}, "d_band_centre_of_the_bonded_atoms_when_clean_eV": 1.13, "largest_move_of_a_slab_atom_Å": 0.19, "wavenumbers_cm-1": "20i 20 59 95 111 121 136 185 207 615 632 657 1166 1386 1392 2931 3006 3017", "structure_Å": "Al1 0.00 0.00 1.32; C2 0.46 0.62 3.13; H3 0.93 -0.19 3.72; H4 -0.45 0.94 3.67; H5 1.16 1.47 3.09; I6 -1.96 -2.08 2.74; Ti(s) -0.03 -0.04 -1.30; Al(s) -2.16 -1.44 0.12; Al(s) 2.14 -1.43 0.00; Al(s) -2.12 1.38 -0.01; Al(s) 2.15 1.36 -0.04"}}, "run_times": ["a search for a fragment's poses with the learned potential PET-MAD (90 atoms): 463 s on 16 vCPUs (AMD EPYC).", "a search for a step's saddles with the learned potential PET-MAD (90 atoms): 962 s on 16 vCPUs (Intel Xeon).", "rev-vdW-DF2 search for a saddle and its ends in our DFT code, with the learned potential PET-MAD choosing the steps, 2 runs (90 atoms): 363 to 809 s each on 16 vCPUs (AMD EPYC, Intel Xeon).", "rev-vdW-DF2 relaxation of a slab in our DFT code (84 atoms): 24 s on 16 vCPUs (AMD EPYC).", "rev-vdW-DF2 single point on a slab in our DFT code, with a search for lower electronic states, 3 runs (84 to 90 atoms): 22 to 260 s each on 16 vCPUs (AMD EPYC).", "r²SCAN+rVV10 single point on a slab in our DFT code, with a search for lower electronic states, 2 runs (84 to 90 atoms): 85 to 157 s each on 16 vCPUs (AMD EPYC).", "optB88-vdW single point on a slab in our DFT code, with a search for lower electronic states, 2 runs (84 to 90 atoms): 35 to 115 s each on 16 vCPUs (AMD EPYC, Intel Xeon).", "RPBE single point on a slab in our DFT code, with a search for lower electronic states, 2 runs (84 to 90 atoms): 26 to 61 s each on 16 vCPUs (AMD EPYC, Intel Xeon).", "searches for saddles and their ends with a learned potential, and not DFT (90 atoms): 31 s on one shared H100.", "rev-vdW-DF2 force constants of an adsorbate by finite differences in our DFT code (90 atoms): 885 s on 16 vCPUs (Intel Xeon)."]}